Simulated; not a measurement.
{"formula": "Y2Ni", "space_group": "Cmc2_1", "property": "electric field gradients and quadrupole couplings", "method": {"name": "r²SCAN", "program": "our DFT code", "known_error": "In our tests on 74 crystals, 83 quadrupole couplings of various elements lay typically 10% from the measured ones, and within 25% four times in five, though small ones can be far off."}, "notes": ["The gradients are for atoms at rest. Vzz is the tensor's principal value of largest size. A coupling is the size of eQVzz/h, for the isotope's tabulated quadrupole moment Q (Stone, IAEA, INDC(NDS)-0833, 2021). A site's number counts its element's sites in the structure's order.", "The gradient at Ni is less sure than the known error says. In our repeats of gradients over 0.3 × 10²¹ V/m² that passed our other checks, our DFT code's and VASP's sizes differed by over a quarter at 17 of 48 sites of Ni and 12 of 44 of Ir, against 4% of all others."], "caution": "Some of these results are doubtful; see the notes after them.", "values": {"sites": {"Y1": {"Vzz_1e21_V_per_m2": 6.52, "asymmetry": 0.35}, "Y2": {"Vzz_1e21_V_per_m2": -4.43, "asymmetry": 0.94}, "Ni": {"Vzz_1e21_V_per_m2": 2.38, "asymmetry": 0.92, "Vzz_axis": "at 41° to its shortest bond (to Y)", "isotope": "61Ni", "quadrupole_coupling_size_MHz": 9.3, "highest_NQR_line_MHz": 5.27}}}, "structure": {"cell": {"a": 3.567, "b": 12.438, "c": 6.616}, "sites": [["Y", "4a", 0, 0.0219, 0], ["Y", "4a", 0, 0.2819, 0.1632], ["Ni", "4a", 0, 0.3837, 0.7759]], "relaxed_in": "r²SCAN", "starting_structure": "a calculated one from the Alexandria database"}, "ground_state": {"method": "r²SCAN", "program": "our DFT code", "energy_above_hull_meV_per_atom": 45, "magnetic_order": "none"}, "notes_on_the_results": {"notes": ["By Löwdin's projections, Ni's d orbitals hold 8.89 electrons, and dxy + dx²−y² − (dxz + dyz)/2 − dz² is +0.01, with z along the axis of Vzz. These counts move charge from anions to cations, so they compare only between sites with like neighbours, and to about 0.03 electron. A positive imbalance makes Vzz more positive, but uneven p orbitals, which aren't counted, often outweigh it.", "At Y1 and Y2, a coarser mesh of k-points may change the gradient by up to a quarter, or by 0.04 × 10²¹ V/m² where it is small.", "Where the asymmetry is near 1, Vzz's sign and axis say little.", "The remaining notes are on the crystal's structure and ground state.", "Another structure of this formula, one from Alexandria in space group C2/m, lies 39 meV per atom below the crystal."]}, "run_times": {"this_property": ["Our DFT code, r²SCAN single point with electric field gradients, 2 runs (6 atoms): 27 s (1,344 k-points) and 33 s (2,700 k-points) on 16 vCPUs (Intel Xeon).", "Our DFT code, r²SCAN single point (6 atoms, 600 k-points): 60 s on 4 vCPUs (Intel Xeon).", "Together these used 20 vCPU-minutes."]}}